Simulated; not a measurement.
{"conductor": "Ir (fcc)", "boundary": "Σ3 (771)/(113)[1-10] asymmetric tilt boundary", "disorientation_deg": 60.0, "series": ["The resistance of grain boundaries in Ir (fcc): the misorientation of the (111) twin, on other planes through [1-10]", "The resistance of the Σ3 (771)/(113)[1-10] asymmetric tilt boundary in cubic conductors"], "method": "Landauer transmission at zero bias between two semi-infinite perfect crystals, from plane-wave PAW DFT in our DFT code, in r²SCAN, PBEsol, LAK (the meta-GGA of Lebeda, Aschebrock and Kümmel) and PBEsol+SOC (with spin–orbit coupling), all on one structure. The junction's potential comes from a slab of 130 atoms, with about 15 Å or more of each crystal, k-points that span 38 Å or more, a Gaussian smearing of 0.1 eV and no search for lower electronic states. The program then solved that slab again with Fermi–Dirac occupations at 300 K, on k-points that it chose for an error of 1% in the resistance (406 inequivalent ones in r²SCAN, where the table of runs counts the first run's). Each crystal's potential comes from a bulk run of its own. The plane waves fade out smoothly around 570 eV in r²SCAN, 330 eV in PBEsol, 570 eV in LAK and 330 eV in PBEsol+SOC. The conductance per area, G, is averaged over the electrons' energies at 300 K, with the atoms at rest, and is summed over 329 inequivalent k-points in r²SCAN, which the program refined. With G₁ and G₂ the perfect crystals' ballistic conductances, the specific resistance is 1/G − (1/G₁ + 1/G₂)/2, a formula that takes the arriving electrons' directions to be randomised. 1 fΩ m² is 10⁻¹⁵ Ω m².", "structure_found_by": "The clean boundary is flat, ordered and at 0 K. 2,106 trials on interatomic potentials, ranked by the learned potential PET-MAD, proposed its forms. r²SCAN relaxed the best in a periodic bicrystal, whose boundaries are about 13 Å apart, and this is the lowest that ended soundly, or the simplest that ties with it. It was then set between two perfect crystals at r²SCAN's lattice, which were held at the offset of that bicrystal's grains, and r²SCAN relaxed the 20 Å between them again, in a slab with about 7 Å or more of each.", "tests": "On 15 ordered grain boundaries in 11 conductors, 25 Å of each crystal in the slab changed the resistance by at most 0.5%. Relaxing a region about 10 Å thicker around each of those boundaries changed its resistance by at most 2%. As a second code, SIESTA with TBtrans repeated 200 of our smaller ordered boundaries in PBEsol, on the same structures and by the same formula. Of those, 95 had a guest, and 183 were drawn at random. It gave no result on 2 more. Our DFT code's whole resistance differed from SIESTA's by a median 1.3%, and by at most 20%.", "lab_check": "This method missed its lab check. As a share of what measured polycrystals show for each boundary crossed, which is itself uncertain by up to twofold, the median resistance of clean coincidence boundaries was about 90% in Al, 20% in Cu and 20% in Ni. Against less certain measurements it was about 50% in Au and 80% in Mo. Aluminium's coherent twin resisted 9 times as much as in its one measurement, in each of two programs. Earlier studies by this method missed too, as real boundaries in bulk metals resisted more than the calculated ones.", "doubts": ["Some of these results are doubtful; see the notes after them."], "results": {"r²SCAN": {"specific_resistance_fOhm_m2": 0.317, "conductance_per_fOhm_m2": 1.23, "perfect_crystal's_ballistic_conductance_per_fOhm_m2": {"lower grain": 2.0, "upper grain": 2.03}, "percent_of_channels_reflected": {"lower grain": 38.6, "upper grain": 39.4}, "percent_that_must_reflect_for_want_of_a_channel_at_the_same_wavevector_of_this_cell": {"lower grain": 4.0, "upper grain": 5.0}, "program's_estimate_of_the_k_sum's_error_in_the_conductance_percent": 0.8}, "PBEsol": {"specific_resistance_fOhm_m2": 0.315, "conductance_per_fOhm_m2": 1.24, "perfect_crystal's_ballistic_conductance_per_fOhm_m2": {"lower grain": 2.02, "upper grain": 2.05}, "percent_of_channels_reflected": {"lower grain": 38.6, "upper grain": 39.4}, "percent_that_must_reflect_for_want_of_a_channel_at_the_same_wavevector_of_this_cell": {"lower grain": 4.0, "upper grain": 6.0}, "program's_estimate_of_the_k_sum's_error_in_the_conductance_percent": 0.7}, "LAK": {"specific_resistance_fOhm_m2": 0.327, "conductance_per_fOhm_m2": 1.204, "perfect_crystal's_ballistic_conductance_per_fOhm_m2": {"lower grain": 1.97, "upper grain": 2.0}, "percent_of_channels_reflected": {"lower grain": 39.0, "upper grain": 39.8}, "percent_that_must_reflect_for_want_of_a_channel_at_the_same_wavevector_of_this_cell": {"lower grain": 4.0, "upper grain": 5.0}, "program's_estimate_of_the_k_sum's_error_in_the_conductance_percent": 0.7}, "PBEsol+SOC": {"specific_resistance_fOhm_m2": 0.355, "conductance_per_fOhm_m2": 1.148, "perfect_crystal's_ballistic_conductance_per_fOhm_m2": {"lower grain": 1.92, "upper grain": 1.95}, "percent_of_channels_reflected": {"lower grain": 40.4, "upper grain": 41.0}, "percent_that_must_reflect_for_want_of_a_channel_at_the_same_wavevector_of_this_cell": {"lower grain": 4.0, "upper grain": 5.0}, "program's_estimate_of_the_k_sum's_error_in_the_conductance_percent": 0.8}}, "range_across_methods_as_percent_of_their_mean": 12.2, "resistivity_that_one_such_boundary_across_a_line_every_10_nm_would_add_uOhm_cm": {"r²SCAN": 3.17, "PBEsol": 3.15, "LAK": 3.27, "PBEsol+SOC": 3.55}, "copper_calculated_likewise": {"boundary": "Σ3 (771)/(113)[1-10] asymmetric tilt boundary", "specific_resistance_fOhm_m2": {"r²SCAN": 0.0963, "PBEsol": 0.095, "LAK": 0.1}, "this_boundary's_over_that": {"r²SCAN": 3.3, "PBEsol": 3.3, "LAK": 3.3}}, "the_boundary": {"about": "In r²SCAN, for the clean boundary in the periodic bicrystal. A bond joins atoms within 3.28 Å. An atom is disturbed if its neighbours lie, as a root mean square, over a tenth of the shortest bond from their places in either grain.", "lattice_constants_A": [3.845, 3.845, 3.845], "energy_J_m2": 1.016, "excess_volume_A3_per_A2": 0.19, "repeat's_area_A2": 36.8, "the_boundary's_plane_is": "no mirror or glide plane", "disturbed_atoms_per_nm2": 27.2, "net_bonds_missing_per_nm2": 10.9, "shortest_distances_A": {"bicrystal": {"Ir–Ir": 2.6}, "bulk": {"Ir–Ir": 2.72}}}, "its_electrons": {"method": "r²SCAN", "percent_reflected_at_0.15_eV_below_the_Fermi_level_at_it_and_0.15_eV_above": [40, 39, 39], "least_and_most_Bader_charge_e": {"between_the_crystals": {"Ir": [-0.04, 0.05]}, "in_the_lower_crystal": {"Ir": 0.0}}}, "structure": {"repeat_in_the_plane_A": [[2.7188, 0.0, 0.0], [-1.3594, 13.5259, 0.0]], "lower_crystal": {"fills_the_heights_below_A": 3.986, "vectors_A": [[-2.7188, 0.0, 0.0], [-1.3594, -13.5259, 0.0], [0.0, -3.8255, 0.3864]], "atoms_A": [["Ir", 0.68, 8.676, 6.884]]}, "atoms_between_A": [["Ir", 0.68, 8.396, 4.171], ["Ir", 0.68, 4.578, 4.581], ["Ir", 0.68, 0.76, 4.948], ["Ir", -0.68, 10.453, 5.331], ["Ir", 2.039, 6.628, 5.721], ["Ir", 2.039, 2.806, 6.128], ["Ir", 0.68, 12.507, 6.483], ["Ir", 0.68, 8.672, 6.867], ["Ir", 0.68, 4.843, 7.287], ["Ir", 0.68, 1.027, 7.645], ["Ir", -0.68, 10.736, 8.027], ["Ir", -0.68, 6.885, 8.427], ["Ir", 2.039, 3.067, 8.868], ["Ir", 0.68, 12.809, 9.198], ["Ir", 0.68, 8.953, 9.542], ["Ir", 0.68, 5.088, 10.014], ["Ir", 0.68, 1.326, 10.389], ["Ir", -0.68, 11.006, 10.693], ["Ir", -0.68, 7.119, 11.064], ["Ir", 2.039, 3.399, 11.685], ["Ir", 0.68, 13.046, 11.872], ["Ir", 0.68, 9.159, 12.208], ["Ir", 0.68, 1.573, 13.076], ["Ir", 0.68, 6.575, 13.253], ["Ir", -0.68, 11.177, 13.356], ["Ir", 0.68, 4.066, 14.158], ["Ir", -0.68, 8.595, 14.453], ["Ir", 0.68, 13.192, 14.513], ["Ir", 2.039, 6.077, 15.506], ["Ir", 0.68, 10.622, 15.62], ["Ir", 0.68, 1.654, 15.675], ["Ir", 2.039, 3.702, 16.643], ["Ir", 0.68, 8.153, 16.736], ["Ir", -0.68, 12.687, 16.788], ["Ir", 0.68, 5.722, 17.874], ["Ir", 2.039, 1.222, 17.926], ["Ir", -0.68, 10.213, 17.91], ["Ir", 0.68, 3.275, 19.017], ["Ir", -0.68, 7.757, 19.06], ["Ir", 0.68, 12.263, 19.078], ["Ir", 2.039, 5.308, 20.197], ["Ir", 0.68, 0.794, 20.221], ["Ir", 0.68, 9.808, 20.222], ["Ir", 2.039, 2.851, 21.352], ["Ir", 0.68, 7.354, 21.375], ["Ir", -0.68, 11.861, 21.387], ["Ir", 0.68, 4.894, 22.522], ["Ir", -0.68, 9.4, 22.537], ["Ir", 2.039, 0.386, 22.539], ["Ir", -0.68, 6.937, 23.688], ["Ir", 0.68, 11.447, 23.695], ["Ir", 0.68, 2.434, 23.68]], "upper_crystal": {"fills_the_heights_above_A": 24.273, "vectors_A": [[2.7188, 0.0, 0.0], [-1.3594, 4.5086, 0.0], [-1.3594, 2.0494, 1.1593]], "atoms_A": [["Ir", -0.68, 14.32, 20.216]]}}, "notes_on_the_results": {"doubts": ["In PBEsol+SOC: the program didn't reach its target for the k-points."]}, "run_times": ["r²SCAN relaxation between two leads, in our DFT code (88 atoms): 18 s on one H200.", "r²SCAN transmission in our DFT code (130 atoms): 4,263 s on one H200.", "PBEsol transmission in our DFT code (130 atoms): 485 s on one H200.", "LAK transmission in our DFT code (130 atoms): 6,421 s on one H100.", "PBEsol+SOC transmission in our DFT code (130 atoms): 1,800 s on one H200."]}